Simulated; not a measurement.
{"formula": "Mg5MnAu6", "space_group": "Immm", "property": "electric field gradients and quadrupole couplings", "method": {"name": "r²SCAN", "program": "dft", "known_error": "These runs use the DFT code's usual PAW data, as the ground state did."}, "notes": ["The gradients are for atoms at rest. Vzz is the tensor's principal value of largest size. A coupling is the size of eQVzz/h, for the isotope's tabulated quadrupole moment Q (Stone, IAEA, INDC(NDS)-0833, 2021). A site's number counts its element's sites in the structure's order.", "Spin–orbit coupling is left out, which can move the gradients at and beside Au. In our tests it moved some heavy elements' by next to nothing, and Bi's in Bi₂Se₃ by over half.", "The gradients are those of the magnetic state, whose order, uneven filling of the orbitals or slight distortion can give a site a gradient or an asymmetry that the structure's symmetry forbids. Where it makes a site's atoms differ, the largest is given. An NQR line leaves out the hyperfine field of that order, which would split it.", "The remaining notes are on the crystal's structure and ground state.", "r²SCAN can give a metal moments that are too large, or that the real one lacks, and can choose the wrong order."], "caution": "Some of these results are doubtful; see the notes after them.", "values": {"sites": {"Mg1": {"Vzz_1e21_V_per_m2": -0.15, "asymmetry": 0.62, "isotope": "25Mg", "quadrupole_coupling_size_MHz": 0.702, "highest_NQR_line_MHz": 0.198}, "Mg2": {"Vzz_1e21_V_per_m2": 0.07, "asymmetry": 0.06, "isotope": "25Mg", "quadrupole_coupling_size_MHz": 0.314, "highest_NQR_line_MHz": 0.094}, "Mg3": {"Vzz_1e21_V_per_m2": -0.05, "asymmetry": 0.28, "isotope": "25Mg", "quadrupole_coupling_size_MHz": 0.26, "highest_NQR_line_MHz": 0.077}, "Mn": {"Vzz_1e21_V_per_m2": null}, "Au1": {"Vzz_1e21_V_per_m2": -3.53, "asymmetry": 0.79, "Vzz_axis": "along a", "isotope": "197Au", "quadrupole_coupling_size_MHz": 46.6, "highest_NQR_line_MHz": 25.6}, "Au2": {"Vzz_1e21_V_per_m2": -3.76, "asymmetry": 0.22, "Vzz_axis": "along its bonds to Mg and Mn", "isotope": "197Au", "quadrupole_coupling_size_MHz": 49.7, "highest_NQR_line_MHz": 25.0}}}, "structure": {"cell": {"a": 4.62, "b": 6.499, "c": 13.85}, "sites": [["Mg", "2a", 0, 0, 0], ["Mg", "4i", 0, 0, 0.3319], ["Mg", "4j", 0.5, 0, 0.1663], ["Mn", "2d", 0.5, 0, 0.5], ["Au", "4h", 0, 0.2439, 0.5], ["Au", "8l", 0, 0.2528, 0.1645]], "relaxed_in": "r²SCAN", "starting_structure": "a calculated one from the Alexandria database"}, "ground_state": {"method": "r²SCAN", "program": "dft", "energy_above_hull_meV_per_atom": 8, "magnetic_order": "antiferromagnetic"}, "notes_on_the_results": {"notes": ["In 10²¹ V/m², Vzz comes out as −0.27 (asymmetry 0.67) at Mn. That isn't given as a value, since it changes much with the k-points.", "At Au1, a coarser mesh of k-points changes the gradient by 18%.", "At Au2, a coarser mesh of k-points changes the gradient by 16%.", "By Löwdin's projections in the DFT code, Au1's d orbitals hold 9.80 electrons, and dxy + dx²−y² − (dxz + dyz)/2 − dz² is +0.01, with z along the axis of Vzz; Au2's d orbitals hold 9.82 electrons, and dxy + dx²−y² − (dxz + dyz)/2 − dz² is +0.01, with z along the axis of Vzz. These counts move charge from anions to cations, so they compare only between sites with like neighbours, and to about 0.03 electron. A positive imbalance makes Vzz more positive, but uneven p orbitals, which aren't counted, often outweigh it.", "The gradient at Au1 and Au2 is less sure than the known error says. Those of linear gold(I) were 11 to 38% too small, and those of square-planar gold(III) up to 1.9 mm/s off, most of all where the measured one is near zero.", "At Mg1, Mg2 and Mg3, a coarser mesh of k-points may change the gradient by up to a quarter, or by 0.04 × 10²¹ V/m² where it is small.", "The remaining notes are on the crystal's structure and ground state.", "The crystal's relaxation began in space group C2/m with 12 atoms in the primitive cell, and ended within 0.03 Å of the higher symmetry of space group Immm."]}, "run_times": {"this_property": ["r²SCAN single point with electric field gradients (24 atoms, 480 k-points, spin-polarised): 4.1 min on 16 vCPUs (Intel Xeon).", "r²SCAN single point with electric field gradients on a coarser k-mesh as a check (24 atoms, 240 k-points, spin-polarised): 2.7 min on 16 vCPUs (Intel Xeon).", "r²SCAN single point (24 atoms, 240 k-points, spin-polarised): 1.7 min on 16 vCPUs (AMD EPYC).", "Together these used 2.3 vCPU-hours."]}}